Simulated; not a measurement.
{"formula": "FeSO4", "space_group": "Pnma", "property": "relaxed structure and ground state", "method": {"name": "r²SCAN", "program": "dft", "in_general": "The crystal is relaxed with density functional theory in a plane-wave PAW code, using r²SCAN, a meta-GGA functional, with spin. DFT starts from a learned potential's guess (PET-MAD or PET-OMat) where that lies near the starting structure, and from the starting structure too where the guess goes far. A few collinear magnetic orders are tried wherever a moment survives, and the relaxation keeps the starting symmetry unless such an order lowers it. All this is at 0 K, for perfectly ordered crystals, without zero-point energy, spin–orbit coupling, a Hubbard U or long-range dispersion forces."}, "structure": {"cell": {"a": 8.713, "b": 6.782, "c": 4.798}, "sites": [["Fe", "4a", 0, 0, 0], ["S", "4c", 0.1775, 0.25, 0.475], ["O", "4c", 0.1204, 0.25, 0.7663], ["O", "4c", 0.3494, 0.25, 0.4674], ["O", "8d", 0.1252, 0.0697, 0.3344]], "relaxed_in": "r²SCAN", "starting_structure": "a measured one from the Crystallography Open Database", "before_relaxation": {"space_group": "Pnma", "cell": {"a": 8.704, "b": 6.801, "c": 4.787}, "sites": [["Fe", "4a", 0, 0, 0], ["S", "4c", 0.1782, 0.25, 0.4766], ["O", "4c", 0.1222, 0.25, 0.7681], ["O", "4c", 0.3496, 0.25, 0.4686], ["O", "8d", 0.1259, 0.0708, 0.3377]]}}, "values": {"volume_Å3_per_atom": 11.81, "density_g_per_cm3": 3.56, "formation_energy_eV_per_atom": -1.471, "cohesive_energy_eV_per_atom": 4.63, "band_gap_eV": 1.11, "least_direct_gap_eV": 1.11, "magnetic_order": "antiferromagnetic", "net_spin_moment_μB_per_formula_unit": 0.0, "largest_atomic_spin_moment_μB": 3.39}, "measured": ["Measured at an unlisted temperature: a = 8.704 Å, b = 6.801 Å and c = 4.787 Å (Weil, Acta Crystallographica E, 2007; COD 2216658). The relaxed volume is 0.1% larger. In the measured cell, the relaxed fractional coordinates put every atom within 0.02 Å of its measured place."], "notes_on_the_results": {"notes": ["Relaxed FeSO₄: space group Pnma, 24 atoms in the primitive cell, 11.81 Å³ per atom, 3.56 g/cm³", "Neighbours: Fe has 6 O (2 at 2.00, 2 at 2.15 and 2 at 2.29 Å) [FeO₆ octahedron, uneven bonds, angles 74 to 106°]. S has 4 O (2 at 1.47, 1 at 1.48 and 1 at 1.50 Å). O1 has 1 S at 1.48 Å and 2 Fe at 2.29 Å. O2 has 1 S at 1.50 Å and 2 Fe at 2.15 Å. O3 has 1 S at 1.47 Å and 1 Fe at 2.00 Å (S–O–Fe 137°). The shortest Fe–Fe distance is 3.39 Å.", "Formation energy: −1.471 eV per atom, from ferromagnetic bcc Fe (space group Im-3m), orthorhombic S₈ (space group Fddd) and O₂ molecules.", "Cohesive energy: 4.63 eV per atom, from free atoms. The elements' own are Fe 4.67, S 2.95, O 2.84. The calculated values leave out spin–orbit coupling, which lowers the cohesive energy of this crystal by 0.01 eV per atom, to 4.62. That estimate has only the changes in the elements' own cohesive energies.", "Magnetism: antiferromagnetic, with no net moment. Spins are parallel out to 3.39 Å, and opposed in all of the Fe–Fe pairs at 4.80 Å and in half at 4.97 Å. The spins form (001) layers 2.4 Å apart, two up and two down. The moments within atomic spheres, whose radii are about 0.4 of each atom's shortest bond and so grow with it, are Fe ±3.39, O1 ±0.03, O2 ±0.05, O3 ±0.03 μB.", "This is the lowest state found from 16 collinear starts. On the structure relaxed from parallel spins, rougher runs with fewer k-points give the states these energies in meV per Fe, by the share of Fe–Fe pairs that are opposed: this order (none at 3.39 Å, all at 4.80 Å and half at 4.97 Å), −7.7; none at 3.39 Å, none at 4.80 Å and all at 4.97 Å, −6.5; half at 3.39 Å, all at 4.80 Å and half at 4.97 Å, −5.3; all at 3.39 Å, none at 4.80 Å and none at 4.97 Å, −5.0; parallel, 0. With the full k-points, and relaxed only where that promised a gain, this state lies 7.7 meV per Fe below parallel spins. Relaxing this order promised next to no gain, so its structure is the one to which the parallel start relaxed. The list leaves out further states, from −3.3 up.", "Band gap (r²SCAN): 1.11 eV, direct. That is in the zone of the magnetic cell, which is twice as large as the crystal's primitive cell and folds its bands."]}, "run_times": {"this_calculation": ["r²SCAN single point, 12 runs: from 5 s (24 atoms, 24 k-points, light settings) to 54 s (24 atoms, 144 k-points, spin-polarised) on 4 vCPUs, summing to 4.1 min.", "r²SCAN single point, 10 runs (spin-polarised): from 4 s (24 atoms, 24 k-points, light settings) to 55 s (48 atoms, 72 k-points) on 16 vCPUs, summing to 2.5 min.", "r²SCAN relaxation (24 atoms, 36 k-points, spin-polarised, 7 steps): 11 s on 16 vCPUs (AMD EPYC).", "r²SCAN single point with band energies (48 atoms, 72 k-points, bands at 39 k-points, spin-polarised): 63 s on 16 vCPUs (AMD EPYC).", "r²SCAN single point with band energies (48 atoms, 72 k-points, bands at 4 k-points, spin-polarised): 4 s on one H100 GPU.", "Together these used 76 vCPU-minutes and 4 s of an H100."]}}